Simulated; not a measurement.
{"formula": "Ti6NbIn3", "space_group": "P2_1/m", "property": "magnetic ground state among collinear orders", "method": {"name": "r²SCAN", "program": "dft", "known_error": "On metals with no moment on V to Ni or in an f shell in our tests, it told rightly whether a magnet has a net moment or is an antiferromagnet in 4 of 7, gave moments to 7 of 18 that have no magnetic order, and made weak magnets' moments several times too large. Its competing phases and elements may have used any of our builds. Put on one zero, their energies agreed within 0.13 meV per atom in nine of ten, but about one magnetic run in fifty ended in another state."}, "notes": ["The moments are spins alone, and a site's is that within a sphere whose radius is about 0.4 of its atom's shortest bond.", "A label such as Ti1 counts that element's sites, in the structure's order.", "r²SCAN can give a metal moments that are too large, or that the real one lacks, and can choose the wrong order."], "caution": "Some of these results are doubtful; see the notes after them.", "values": {"magnetic_order": "ferrimagnetic", "kind_of_order_is_decided_in_this_method": true, "net_moment_μB_per_formula_unit": 2.39, "magnetisation_T": 0.15, "site_moments_μB": {"Ti1": 0.59, "Ti2": 1.22, "Ti3": 0.13, "Ti4": -0.58, "Ti5": 0.46, "Ti6": 0.12, "Nb": -0.1, "In3": -0.03}, "spin_polarisation_at_fermi_level_percent": -11, "list_of_orders": [{"order": "the ground state's order (spins opposed in none of the Ti1–Ti2 pairs at 2.98 Å, all of the Ti2–Ti4 pairs at 3.03 Å and none of the Ti5–Ti5 pairs at 4.67 Å)", "energy_meV_per_magnetic_atom": -10.5}, {"order": "spins opposed in none of the Ti1–Ti2 pairs at 2.98 Å, none of the Ti2–Ti4 pairs at 3.03 Å and all of the Ti5–Ti5 pairs at 4.67 Å", "energy_meV_per_magnetic_atom": -6.5}, {"order": "parallel spins", "energy_meV_per_magnetic_atom": 0}]}, "structure": {"cell": {"a": 8.124, "b": 4.726, "c": 10.093, "beta": 106.89}, "sites": [["Ti", "2e", 0.0537, 0.25, 0.3853], ["Ti", "2e", 0.1537, 0.25, 0.6931], ["Ti", "2e", 0.2297, 0.25, 0.9842], ["Ti", "2e", 0.4564, 0.25, 0.5863], ["Ti", "2e", 0.6635, 0.25, 0.1965], ["Ti", "2e", 0.8714, 0.25, 0.8072], ["Nb", "2e", 0.9488, 0.25, 0.1022], ["In", "2e", 0.3446, 0.25, 0.2825], ["In", "2e", 0.5516, 0.25, 0.8946], ["In", "2e", 0.7693, 0.25, 0.4935]], "relaxed_in": "r²SCAN", "starting_structure": "a calculated one from the Alexandria database"}, "ground_state": {"method": "r²SCAN", "program": "dft", "energy_above_hull_meV_per_atom": 22}, "notes_on_the_results": {"notes": ["By their coarse meshes of k-points, the list's energies can be several meV off.", "The polarisation is averaged over about 0.1 eV, and is negative since it favours the minority spin.", "This is the lowest state found from 45 collinear starts. The list's distances and energies, per magnetic atom, are from rougher runs with fewer k-points, on the structure relaxed from parallel spins. With the two compared states relaxed and with the full k-points, this state lies 18.7 meV per magnetic atom below parallel spins. The list leaves out further states, from +3.9 up. The atoms that count as magnetic here are 1/6 of the Ti."]}}